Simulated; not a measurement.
{"formula": "ZrNbCr", "space_group": "Imma", "property": "plasma frequency and Fermi velocity", "method": {"name": "r²SCAN", "program": "The DFT code and BoltzTraP2 26.3.1", "known_error": "In our tests on 28 metals, its plasma frequencies missed the measured ones by 13% in the median and were mostly too high, most of all in the magnets Fe and FeSn, at 1.7 and 2.6 times the measured."}, "notes": ["BoltzTraP2 interpolated the bands from 2817 irreducible k-points. The sums over the Fermi surface are at 300 K, without spin–orbit coupling. The plasma frequency is Drude's, unscreened. All electrons are taken to have one mean free path λ, which isn't calculated. Correlations that make electrons heavier are left out.", "These are the figures of the magnetic order that is given, and can change much with that order.", "The remaining notes are on the crystal's structure and ground state.", "r²SCAN puts the magnetic metals Cr, Fe and Co too low in energy beside many of their compounds, so one that has been made can seem unstable, most of all where that element is among its competing phases.", "r²SCAN can give a metal moments that are too large, or that the real one lacks, and can choose the wrong order.", "r²SCAN's large moments on Cr made several metals' volumes over 5% too large in our tests."], "structure": {"cell": {"a": 5.35, "b": 5.454, "c": 7.579}, "sites": [["Zr", "4e", 0, 0.25, 0.6223], ["Nb", "4a", 0, 0, 0], ["Cr", "4c", 0.25, 0.25, 0.25]], "relaxed_in": "r²SCAN", "starting_structure": "a calculated one from the Alexandria database"}, "values": {"plasma_frequency_eV": 2.66, "rms_fermi_velocity_1e5_m_per_s": 2.38, "resistivity_times_mean_free_path_1e-16_ohm_m2": 17.7, "lowest_plasma_frequency_eV": 2.21, "highest_plasma_frequency_eV": 3.25, "resistivity_times_mean_free_path_along_best_axis_1e-16_ohm_m2": 12.8, "resistivity_times_mean_free_path_along_worst_axis_1e-16_ohm_m2": 24.4}, "ground_state": {"method": "r²SCAN", "program": "dft", "energy_above_hull_meV_per_atom": 92, "magnetic_order": "antiferromagnetic"}, "notes_on_the_results": {"notes": ["The plasma frequency is 3.25 eV along b, 2.43 along c and 2.21 along a, with a root mean square of 2.66. On their own k-mesh, these sums have 0.88 states per eV and atom at the Fermi level.", "The resistivity times λ is 12.8 × 10⁻¹⁶ Ω m² along b, 19.9 along c and 24.4 along a, with a harmonic mean of 17.7."]}, "run_times": {"this_property": ["r²SCAN single point with band energies, 14 runs (12 atoms, 392 k-points, spin-polarised): from 22 s (bands at 72 k-points) to 1.7 min (bands at 563 k-points) on 16 vCPUs, summing to 10 min.", "BoltzTraP2, band interpolation and Boltzmann transport, 5 runs (12 atoms, 20 bands): from 5 s (72 irreducible k-points) to 63 s (2,817 irreducible k-points) on 4 vCPUs (AMD EPYC), summing to 89 s.", "Together these used 2.8 vCPU-hours."]}}